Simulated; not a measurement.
{"formula": "MgCr3(SO4)6", "space_group": "R3", "property": "magnetic ordering temperature, exchange couplings and magnons", "method": {"name": "r²SCAN+U (U = 1 eV on Cr) fit to collinear orders' energies, with a classical Monte Carlo", "program": "The DFT code and UppASD 6.0.2", "known_error": "On oxides and fluorides with a U it was mostly too low, and came within a quarter of the measured ordering temperature for 7 of 9 in our first test but only 1 of 11 in a second, where it gave 0.1 to 2 times the measured one, and it was far too high for a ferromagnetic iodide."}, "notes": ["The couplings are from the energies of collinear orders, with the relaxed crystal held. 20 runs were made, in cells of up to 68 atoms. The k-meshes have 49 to 98 points.", "The Curie–Weiss temperature is much rougher than an ordering temperature, and can have the wrong sign where couplings compete.", "A coupling's neighbours are the number of such pairs that an atom of its first site has, on average.", "With a U the couplings and magnons may still be too strong. Classical spins order too low, which can hide that in the temperature.", "An element's sites are numbered as they come in the structure.", "The remaining notes are on the crystal's structure and ground state.", "In our tests on oxides, the gap in r²SCAN with a U missed measured ones by 0.5 eV on average, and was about as often too wide as too narrow.", "r²SCAN+U can choose the wrong magnetic order, or give one to a crystal that really has none."], "caution": "The crystal's structure or ground state is in some doubt; see the notes after the results.", "structure": {"cell": {"a": 8.18, "c": 22.025}, "sites": [["Mg", "3a", 0, 0, -0.0008], ["Cr", "3a", 0, 0, 0.2084], ["Cr", "3a", 0, 0, 0.4956], ["Cr", "3a", 0, 0, 0.7027], ["S", "9b", -0.0002, 0.709, 0.102], ["S", "9b", 0.0543, 0.3782, 0.2696], ["O", "9b", 0.0456, 0.8302, 0.4442], ["O", "9b", 0.0801, 0.851, 0.0548], ["O", "9b", 0.085, 0.8617, 0.7523], ["O", "9b", 0.141, 0.6881, 0.8268], ["O", "9b", 0.1452, 0.4626, 0.2112], ["O", "9b", 0.1604, 0.4705, 0.9319], ["O", "9b", 0.1809, 0.4258, 0.6167], ["O", "9b", 0.2025, 0.4466, 0.3182]], "relaxed_in": "r²SCAN+U (U = 1 eV on Cr)", "starting_structure": "a calculated one from the Materials Project"}, "values": {"curie_temperature_K": 81, "mean_field_temperature_K": 151, "curie_weiss_temperature_K": 120, "model_keeps_the_order": true, "magnon_bandwidth_meV": 78, "spin_wave_stiffness_meV_Å2": 82, "exchange_stiffness_pJ_per_m": 0.62, "mean_spins_with_what_they_induce_μB": {"Cr1": 2.9, "Cr2": 2.9, "Cr3": 2.1}, "chief_couplings": [{"pair": "Cr2–Cr3", "distance_Å": 4.56, "neighbours": 1, "J_meV": 23.5}, {"pair": "Cr2–Cr3", "distance_Å": 5.48, "neighbours": 3, "J_meV": 4.3}, {"pair": "Cr1–Cr2", "distance_Å": 4.83, "neighbours": 3, "J_meV": 1.3}, {"pair": "Cr1–Cr2", "distance_Å": 6.33, "neighbours": 1, "J_meV": -1.5}, {"pair": "Cr1–Cr3", "distance_Å": 5.9, "neighbours": 3, "J_meV": 3.8}, {"pair": "Cr1–Cr3", "distance_Å": 6.06, "neighbours": 3, "J_meV": 3.8}, {"pair": "Cr1–Cr1", "distance_Å": 8.18, "neighbours": 6, "J_meV": -0.8}, {"pair": "Cr2–Cr2", "distance_Å": 8.73, "neighbours": 6, "J_meV": -0.7}, {"pair": "Cr3–Cr3", "distance_Å": 8.73, "neighbours": 6, "J_meV": -1.0}]}, "ground_state": {"method": "r²SCAN+U", "program": "dft", "energy_above_hull_meV_per_atom": 16, "magnetic_order": "ferromagnetic"}, "notes_on_the_results": {"notes": ["They are fitted to E = −Σ J e·e over pairs of unit vectors, so a positive J favours parallel spins. There are 12 couplings, out to 8.7 Å, which take in those of longer bonds. Of the couplings, 3 are too small to tell from none, and taken as none. The fit misses the energies by 0.62 meV per spin, where those energies span 40 meV per spin. With only 7 of the couplings it misses by 1.6, so the others may be standing in for something else, and the results are rough. In this method it is a metal, whose couplings can reach much further than these cells show, so the fit is rougher than an insulator's.", "All of one atom's couplings add up to: Cr1 +20.3, Cr2 +34.6, Cr3 +53.2 meV.", "In the model this order is stable against every small turn, so no spiral, canting or other order lies lower.", "The magnons are from linear spin-wave theory without anisotropy. Their stiffness is the geometric mean of three principal values that run from 77 to 95 meV Å². The higher magnons would be broadened by the electrons' spin flips.", "With the same couplings, quantum spins that all had one S would have mean-field and Curie–Weiss temperatures (S + 1)/S times as large as these classical ones. But the model's moments differ in size, and if the real spins do too, no such factor holds.", "The remaining notes are on the crystal's structure and ground state.", "The Cr ions lie on a symmetry axis and, by a rough count from the net moment, may have their d level partly filled, and no run started from a Jahn–Teller distortion that alternates from ion to ion. So r²SCAN+U could have missed a gap that needs such a distortion, or an order of the orbitals or charges."]}, "run_times": {"this_property": ["r²SCAN+U single point, 20 runs (spin-polarised): from 29 s (34 atoms, 98 k-points) to 3.2 min (68 atoms, 60 k-points) on 16 vCPUs (AMD EPYC), summing to 29 min.", "UppASD, classical Heisenberg Monte Carlo temperature scan with the model's ground state and spin waves (3 spins and 23 couplings per cell, supercells of some thousands of spins): 23 s on 16 vCPUs (AMD EPYC).", "Together these used 7.9 vCPU-hours."]}}